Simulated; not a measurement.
{"formula": "RbDyS2", "space_group": "R-3m", "property": "Seebeck coefficient against doping and temperature", "of": {"carriers": "electrons"}, "method": {"name": "Boltzmann equation at a constant relaxation time, on r²SCAN's bands with spin–orbit coupling and without rVV10", "program": "VASP 6.6.1 and BoltzTraP2 26.3.1", "known_error": "In our only tests with gaps over 1 eV in r²SCAN, on three oxides and TiCoSb, whose gaps reach 2.2 eV, it fell short of all 14 measured coefficients, typically by a third."}, "notes": ["The bands are VASP's, with its own PAW files, since our DFT code can't give spin–orbit coupling with the PAW files that we made to hold 4f in the core. So their gap without the coupling can differ from the ground state's.", "BoltzTraP2 interpolated the bands from 162 k-points that symmetry leaves distinct, and misses further points near the edges by about 3 meV.", "Each mass is that of one parabolic band with as many electrons and the same conductivity or Seebeck coefficient.", "The values without an axis are for grains of all orientations side by side.", "While one sign of carrier conducts, the coefficient depends on how the relaxation time changes with energy, and not on its length. The second set of values has scattering in proportion to the density of states, which in doped crystals missed measurements by more, nearly always falling short, and sometimes had the wrong sign.", "The highest power factor is sought among the dopings of 10¹⁷ to 10²¹ per cm³ that give the coefficient the carriers' own sign, and leave the Fermi level within 0.5 eV of the gap.", "Doping only moves the Fermi level in the static crystal's bands, which is crude at 10²¹ per cm³. Phonon drag and polarons are left out, and whether the crystal can be so doped or so heated isn't calculated.", "The remaining notes are on the crystal's structure and ground state.", "Dy is calculated as trivalent, with its 4f electrons held in the core, so their moment and levels are left out. Its PAW file is pslibrary's, regenerated with an added f projector that was set by agreement with VASP.", "The gap in r²SCAN+rVV10 is usually too narrow, but the 4f levels that are left out, above all Pr's and Tb's, can really lie inside a wide gap, and make the real one narrower still."], "structure": {"cell": {"a": 4.036, "c": 22.828}, "sites": [["Rb", "3a", 0, 0, 0], ["Dy", "3b", 0, 0, 0.5], ["S", "6c", 0, 0, 0.2312]], "relaxed_in": "r²SCAN+rVV10", "starting_structure": "a measured one from the Crystallography Open Database"}, "values": {"net_doping_per_cm3": [1e+18, 1e+19, 1e+20, 1e+21], "seebeck_coefficient_microvolt_per_K": {"300 K": [-530, -334, -152, -42], "600 K": [-622, -424, -232, -81], "900 K": [-676, -478, -283, -115]}, "seebeck_coefficient_with_scattering_by_density_of_states_microvolt_per_K": {"300 K": [-480, -285, -114, -22], "600 K": [-571, -374, -185, -46], "900 K": [-623, -425, -232, -71]}, "seebeck_coefficient_by_axis_microvolt_per_K": {"a": {"300 K": [-531, -334, -153, -43], "600 K": [-623, -426, -234, -84], "900 K": [-680, -482, -287, -121]}, "c": {"300 K": [-529, -332, -150, -38], "600 K": [-617, -419, -226, -70], "900 K": [-665, -467, -271, -94]}}, "conductivity_over_relaxation_time_1e18_per_ohm_m_s": {"300 K": [0.052, 0.52, 5.2, 47], "600 K": [0.05, 0.5, 5.0, 46], "900 K": [0.049, 0.48, 4.8, 45]}, "conductivity_over_relaxation_time_by_axis_1e18_per_ohm_m_s": {"a": {"300 K": [0.058, 0.58, 5.7, 53], "600 K": [0.056, 0.56, 5.6, 53], "900 K": [0.055, 0.55, 5.4, 52]}, "c": {"300 K": [0.041, 0.41, 4.0, 34], "600 K": [0.039, 0.39, 3.8, 32], "900 K": [0.036, 0.36, 3.5, 30]}}, "fermi_level_above_the_conduction_band_bottom_eV": {"300 K": [-0.1, -0.03, 0.05, 0.25], "600 K": [-0.25, -0.12, 0.01, 0.24], "900 K": [-0.42, -0.24, -0.05, 0.23]}, "conductivity_mass_in_electron_masses": {"300 K": [0.54, 0.54, 0.55, 0.6], "600 K": [0.56, 0.56, 0.56, 0.62], "900 K": [0.58, 0.58, 0.59, 0.63]}, "seebeck_mass_in_electron_masses": {"300 K": [1.3, 1.3, 1.3, 1.4], "600 K": [1.3, 1.4, 1.4, 1.4], "900 K": [1.4, 1.4, 1.4, 1.4]}, "highest_power_factor_over_relaxation_time_1e10_W_per_m_K2_s": {"300 K": 12, "600 K": 33, "900 K": 60}, "doping_at_that_power_factor_per_cm3": {"300 K": 1e+20, "600 K": 4e+20, "900 K": 7e+20}, "seebeck_coefficient_at_that_power_factor_microvolt_per_K": {"300 K": -131, "600 K": -134, "900 K": -136}, "gap_of_these_bands_eV": 2.6}, "ground_state": {"method": "r²SCAN+rVV10", "program": "our DFT code", "energy_above_hull_meV_per_atom": 0, "magnetic_order_without_4f_moments": "none"}, "notes_on_the_results": {"notes": ["The bands have a gap of 2.60 eV, against a gap of 2.66 eV without spin–orbit coupling. The 4f electrons of Dy are held in the core. That leaves out their moments, which would scatter the carriers, and their levels, which may lie in the gap and trap them.", "Within 0.3 eV of their bottom, the conduction bands have minima at the zone-boundary point k = (0, 0.5, 1) (3 valleys). Here k is in the reciprocal axes of the conventional cell. Valleys with a barrier of under 15 meV between them count as one."]}, "run_times": {"this_property": ["VASP, r²SCAN single point, 2 runs (4 atoms): 16 s (49 k-points, light settings) and 32 s (242 k-points) on 4 vCPUs (AMD EPYC).", "VASP, r²SCAN single point with band energies (4 atoms, 100 k-points, bands at 77 k-points): 56 s on 4 vCPUs (AMD EPYC).", "VASP, r²SCAN+SOC single point with band energies, 3 runs (4 atoms, 100 k-points): from 4.2 min (bands at 45 k-points) to 7.4 min (bands at 108 k-points) on 4 vCPUs (AMD EPYC), summing to 16 min.", "BoltzTraP2, band interpolation and Boltzmann transport (4 atoms, 4 bands, 162 irreducible k-points): 5 s on 4 vCPUs (Intel Xeon).", "BoltzTraP2, band interpolation and search for valleys (4 atoms, 4 bands, 162 irreducible k-points): 3 s on 4 vCPUs (Intel Xeon).", "Together these used 72 vCPU-minutes."]}}